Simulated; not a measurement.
{"film": "amorphous InGaZnO₄ of low density (5.53 g/cm³)", "defect": "an oxygen vacancy", "method": "Plane-wave PAW DFT in VASP 6.6.1, with the potentials In_d, Ga_d_GW, Zn, O and H, at 450 eV, in a periodic amorphous cell of about 72 metal atoms, made self-consistent at the one k-point (¼, ¼, ¼). Each run begins with a rough one in PBEsol, which in a charged cell gives a BRMIX warning, as it starts from neutral atoms. Every run is a single point at a structure that r²SCAN relaxed in our DFT code, in a cell that a learned potential had quenched. A defect's structure is a minimum from a search about one site. It needn't be the lowest there, nor its charge the stable one. The cell has one defect for about 100 O, and a uniform background cancels any charge. Its O are matched to the perfect film's by the least movement, which also names any vacant site, and a distance from the defect is from the nearest of that site and its H. r²SCAN and LAK are meta-GGAs, and HSE06 is a screened hybrid. A quadrupole coupling, as NMR sees it, is C_Q = eQV_zz/h, where V_zz is the largest principal value in size of the electric field gradient at the nucleus, with the atoms at rest and no spin. η is that tensor's asymmetry, from 0 to 1, and near 1 the sign of C_Q means little. Q is 2.85783 for ²H, −25.58 for ¹⁷O, 772 for ¹¹⁵In, 107 for ⁷¹Ga and 122 for ⁶⁷Zn, in mb (Pyykkö, Mol. Phys. 116, 1328, 2018), the last good to 8%. The cores are frozen, so their polarisation is left out. The atoms described are any H, any hydroxyl's O, the nearest metal to any H on metal and, where electrons are trapped, the nearby metal or pair of metals whose spheres gain most s electrons in r²SCAN. Beside an H, those must also match the metals that hold the electrons in our DFT code. If that leaves no O or no metal, the most changed one is added, which is that within 4 Å whose 1s level the defect moves most, up or down. In, Ga and Zn count as bonded to O within 2.65, 2.35 and 2.5 Å, and to H within 2.45, 2.2 and 2.25, and H to O within 1.3.", "film's_making": "The film is modelled by 8 cubic, periodic and stoichiometric cells of 168 atoms, with no surface and no hydrogen of their own. A learned potential cooled each from a melt, at 10 K/ps from 1,900 to 700 K, in a swollen box that it then released, which left it less dense, with wider voids. r²SCAN relaxed the cells to zero pressure, though a cube keeps a shear stress of about 1 GPa, and aged them: it put a vacancy (neutral, and +2) or a proton at each O, or a hydride beside each metal atom, relaxed, undid that and relaxed again, and kept any form that was over 0.04 eV lower with no O–O or metal–metal bond. A wider search can still find lower ones. A sputtered or ALD film isn't made so, and its structure may differ.", "known_errors": "Against PySCF's r²SCAN with all electrons in 11 small molecules, the gradients at In, Ga and Zn were on average 10 to 12% too small with the usual potentials, and 2 to 4% with semicore ones, which free the next s and p shells. With either they were about 4% too small at O, and 3% too large at H. In four cells of amorphous InGaZnO₄, semicore potentials raised In's by 10%, Ga's by 9% and Zn's by 4%. No value here is corrected for that. In five defects' cells with the usual potentials, a cutoff of 600 eV or four k-points moved an element's in r²SCAN by under 1% on average. No larger cell was tried, and no second code has repeated a film.", "lab_check": "Against seven measured couplings of Zn, Ga and O in crystalline oxides and hydroxides, r²SCAN's median miss was 20%, which misses our bar of 15%, LAK's 20% and HSE06's 18%. r²SCAN's were 20 to 26% too small at three Ga, 43% at the one Zn, and up to 17% too large at three O. With semicore potentials, which we tried afterwards, its median miss was 18%. We found none at In or H, or in a film.", "series": "Quadrupole couplings: oxygen vacancies in amorphous InGaZnO₄ of low density (5.53 g/cm³)", "cell": {"name": "cell 6, site 78", "atoms_with_no_defect": "In24 Ga24 Zn24 O96", "side_Å": 13.27, "film's_density_g/cm³": 5.53}, "charge": "+2", "metals_about_the_vacant_site_in_the_perfect_film": "In2Ga2", "atoms_within_4_Å_of_the_defect_or_described_below,_by_their_numbers_in_this_cell,_xyz_in_Å": "the vacant site: 0.00 0.00 0.00; In 20: 0.87 -2.07 0.31; O 91: 1.36 -1.05 -1.54; Ga 31: 1.59 1.30 1.42; O 151: -1.98 1.53 0.14; In 14: 1.34 1.00 -2.02; O 125: 1.97 -0.59 1.69; O 159: 2.10 1.80 -0.22; O 154: -0.25 -1.85 2.15; O 114: 0.00 1.69 2.34; Ga 27: -3.02 0.02 0.09; O 120: -0.18 2.35 -2.25; Ga 38: -1.31 2.89 -0.98; O 156: -2.90 -1.15 1.44; O 85: -3.05 -0.73 -1.58; O 158: -0.54 -3.49 -0.14; Ga 30: 1.04 -1.20 3.29; In 1: -1.72 2.86 1.86", "nuclei": [{"nucleus": "¹⁷O of atom 91", "is": "the most changed O within 4 Å", "neighbours_(and_how_many_O_each_metal_has)": "In at 2.10 Å (5 O), In at 2.17 Å (5 O), In at 2.26 Å (6 O), In at 2.35 Å (6 O)", "from_the_defect_Å": 2.31, "in_the_perfect_film": "In at 2.11 Å (6 O), In at 2.16 Å (6 O), In at 2.17 Å (6 O), In at 2.21 Å (6 O)", "moved_from_there_Å": 0.39, "in_the_perfect_film_in_r²SCAN": {"C_Q_MHz": 1.13, "η": 0.6}, "C_Q_MHz": {"r²SCAN": 2.58, "LAK": 2.35, "HSE06": 2.72}, "η": {"r²SCAN": 0.78, "LAK": 0.76, "HSE06": 0.81}}, {"nucleus": "¹¹⁵In of atom 20", "is": "the most changed metal within 4 Å", "neighbours": "O at 2.05, 2.13, 2.16, 2.17 and 2.31 Å; nearest metal Ga at 3.10 Å", "from_the_defect_Å": 2.26, "in_the_perfect_film": "O at 2.05, 2.17, 2.18, 2.21, 2.23 and 2.46 Å; nearest metal Zn at 3.11 Å", "moved_from_there_Å": 0.22, "in_the_perfect_film_in_r²SCAN": {"C_Q_MHz": 171, "η": 0.76}, "C_Q_MHz": {"r²SCAN": 269, "LAK": 264, "HSE06": 285}, "η": {"r²SCAN": 0.31, "LAK": 0.31, "HSE06": 0.32}}], "other_atoms_within_4_Å": {"columns": "the atom (and its neighbours), its distance from the defect in Å, C_Q in MHz in the perfect film in r²SCAN, the same here in r²SCAN, LAK and HSE06, and η here in r²SCAN", "rows": ["Ga 31 (4 O, was 5 O) 2.50 -16.5 -22.0 -22.1 -23.1 0.21", "O 151 (InGa2) 2.51 3.97 5.01 4.66 5.21 0.75", "In 14 (5 O, was 6 O) 2.62 215 144 141 151 0.36", "O 125 (InGa2Zn) 2.67 2.68 2.37 2.31 2.40 0.84", "O 159 (In2Ga) 2.78 -4.46 5.62 5.17 5.91 0.77", "O 154 (InGa2, was InGa2Zn) 2.85 4.48 5.54 5.10 5.78 0.21", "O 114 (InGa2) 2.89 5.37 5.60 5.18 5.81 0.51", "Ga 27 (4 O) 3.02 -15.4 21.7 21.8 22.4 0.46", "O 120 (InGaZn) 3.26 5.24 5.38 4.95 5.62 0.42", "Ga 38 (4 O) 3.32 -20.4 -20.8 -20.7 -21.7 0.21", "O 156 (Ga2Zn) 3.43 4.93 -5.22 -4.81 -5.48 0.72", "O 85 (InGa2) 3.51 6.25 5.63 5.15 5.91 0.69", "O 158 (In2Zn) 3.53 4.91 5.44 4.91 5.69 0.26", "Ga 30 (4 O) 3.65 17.8 22.7 22.7 23.5 0.86", "In 1 (5 O) 3.82 -227 -245 -242 -263 0.49"]}, "run_times": ["r²SCAN ground state, with core levels and field gradients, in VASP, 2 runs (167 to 168 atoms): 847 to 860 s each on 16 vCPUs (AMD EPYC, Intel Xeon).", "LAK ground state, with core levels and field gradients, in VASP (167 atoms): 882 s on 16 vCPUs (AMD EPYC).", "HSE06 ground state, with core levels and field gradients, in VASP (167 atoms): 3,209 s on 16 vCPUs (AMD EPYC)."]}